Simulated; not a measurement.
{"formula": "Sc4AuAsTe2", "space_group": "P2/m", "property": "orbital make-up of the electronic states", "method": {"name": "r²SCAN, with Löwdin's projections of the states", "program": "our DFT code", "known_error": "In our tests on 61 crystals, our DFT code and VASP agreed within 0.05 eV on a centre and 1 point on a share nine times in ten, but another choice of orbitals often changes a share by 10 to 60% of itself, and typically moves a centre by 0.1 eV, or by 0.3 for an early metal's d and 0.7 for a metal's p."}, "notes": ["Our DFT code projects the states on free atoms' orbitals, made orthogonal by Löwdin's method, and our own script averages over energy, so counts and shares are approximate.", "A shell's centre is the mean energy of the middle 80% of its filled states, over all its element's atoms, and its marks are the means around their 10% and 90% points. Its count includes its share of the bonds, so a formally empty shell has one too.", "Energies are from the Fermi level, and states are counted down to −12 eV, or −17 for Sc 3d, As 4s, As 4p, Te 5s and Te 5p. A shell may have gaps between its marks, so its centre is a mean and needn't be a level. Weight in a distant band can pull a mark far out, and the centre too.", "Densities of states are of both spins, and are converged to about 5%, except beside narrow peaks and in dips. Those at the Fermi level are averaged over about 0.1 eV, so beside a steep edge they take in its tail.", "The rest of the states lies in shells that aren't named, such as most elements' outer s, or in no orbital, as between the atoms. Most metals' empty p shells aren't projected on, so their neighbours' counts and shares take in part of that weight.", "The d shell of Sc is wide enough to take in part of the neighbours' states, so its weight in the filled states and at the Fermi level can be too high.", "These states are calculated without spin–orbit coupling, which would split Au 5d and Te 5p."], "structure": {"cell": {"a": 6.991, "b": 3.971, "c": 7.121, "beta": 108.69}, "sites": [["Sc", "2m", 0.2177, 0, 0.7351], ["Sc", "2n", 0.2199, 0.5, 0.2454], ["Au", "1a", 0, 0, 0], ["As", "1f", 0, 0.5, 0.5], ["Te", "1e", 0.5, 0.5, 0], ["Te", "1g", 0.5, 0, 0.5]], "relaxed_in": "r²SCAN", "starting_structure": "a calculated one from the Alexandria database"}, "values": {"filled_shells": {"Sc 3d": {"electrons_per_atom": 1.9, "centre_eV": -2.46, "lower_mark_eV": null, "upper_mark_eV": -0.2}, "Au 5d": {"electrons_per_atom": 9.5, "centre_eV": -5.3, "lower_mark_eV": -5.6, "upper_mark_eV": -4.6}, "As 4s": {"electrons_per_atom": 1.6, "centre_eV": -11.35, "lower_mark_eV": -11.6, "upper_mark_eV": -10.5}, "As 4p": {"electrons_per_atom": 4.1, "centre_eV": -3.2, "lower_mark_eV": -5.0, "upper_mark_eV": -2.3}, "Te 5s": {"electrons_per_atom": 1.7, "centre_eV": -12.3, "lower_mark_eV": -12.8, "upper_mark_eV": -11.0}, "Te 5p": {"electrons_per_atom": 4.7, "centre_eV": -3.88, "lower_mark_eV": -5.5, "upper_mark_eV": -2.5}}, "states_at_the_fermi_level_per_eV_per_atom": 0.65, "mean_states_per_eV_per_atom_in_ranges_from_the_fermi_level": {"−1.5 to 0 eV": 0.33, "−0.3 to 0 eV": 0.65, "0 to 0.3 eV": 0.65, "0 to 1.5 eV": 0.75}, "shares_at_the_fermi_level_percent": {"Sc 3d": 77, "Te 5p": 4, "As 4p": 1, "Au 5d": 1, "the rest": 17}, "states_at_the_fermi_level_per_eV_per_atom_of_its_element": {"Sc 3d": 1.0, "Au 5d": 0.057, "As 4s": 0.004, "As 4p": 0.059, "Te 5s": 0.007, "Te 5p": 0.099}}, "ground_state": {"method": "r²SCAN", "program": "our DFT code", "energy_above_hull_meV_per_atom": 96, "magnetic_order": "none"}, "notes_on_the_results": {"notes": ["Part of Sc 3d lies far down, among the s bands, which pull its lower mark down to −6.6 eV, so that isn't given as a value.", "Within 1.5 eV of the Fermi level the density of states, per eV and atom and averaged over about 0.1 eV, is highest (1.50) at the upper end of that range. Within 1.5 eV of the Fermi level it is lowest (0.007) at −1.40 eV."]}, "run_times": {"this_property": ["Our DFT code, r²SCAN single point with density of states (8 atoms, 324 k-points, 1,700-point k-mesh for the density of states): 66 s on 16 vCPUs (Intel Xeon)."]}}